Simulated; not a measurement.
{"formula": "Sr3Ta2MoO9", "space_group": "P-3m1", "property": "phonon spectrum", "method": {"name": "harmonic phonons by finite displacements in r²SCAN+U", "program": "Our DFT code for the forces and phonopy 4.13 for the interpolation, with our own scripts for the force constants and sums", "known_error": "In our tests of r²SCAN, 11 of 136 crystals with a measured structure had an imaginary mode, and in 7 crystals whose lowest mode was at 20i to 73i cm⁻¹, VASP's lay within 9 cm⁻¹ of it."}, "notes": ["The force constants are from frozen waves at 4 distinct wavevectors, on a superlattice that is at least 11 Å across.", "The electrons are smeared by 0.15 eV, which weakens any anomaly that comes from the Fermi surface.", "The zone's boundary is listed only where a wave doubles the cell.", "r²SCAN can invent an imaginary mode in a magnetic metal: in our test it gave a stable ferromagnet (hcp Co) a large one, in two programs.", "The k-points can move a metal's low modes far: in our tests a denser mesh raised one by half in one metal, and made a large imaginary one real in another.", "The dispersion's lines are in the reciprocal axes of the conventional cell, and run from Γ up to the wave that doubles the primitive cell. A point with * is interpolated, which is least sure for the lowest branches, and can make a real mode imaginary.", "A negative frequency is an imaginary one.", "The values leave out spin–orbit coupling.", "The remaining notes are on the crystal's structure and ground state.", "r²SCAN+U can choose the wrong magnetic order, or give one to a crystal that really has none."], "caution": "Some of these results are doubtful; see the notes after them.", "values": {"has_imaginary_modes": true, "most_imaginary_frequency_cm-1": -128, "most_imaginary_at": "A", "highest_frequency_cm-1": 833, "optical_frequencies_at_gamma_cm-1": [55, 62, 62, 77, 84, 84, 87, 87, 89, 89, 89, 92, 93, 102, 102, 208, 236, 236, 254, 260, 260, 264, 264, 266, 315, 315, 325, 346, 346, 389, 397, 397, 416, 615, 615, 620, 680, 680, 703, 703, 771, 800], "frequencies_at_zone_boundary_cm-1": {"A": [-128, -127, -127, 71, 71, 71, 71, 92, 99, 99, 102, 103, 116, 116, 120, 120, 127, 160, 204, 230, 253, 253, 260, 260, 267, 277, 277, 301, 301, 337, 337, 361, 373, 398, 398, 401, 623, 623, 651, 653, 653, 661, 719, 719, 833], "M": [-121, 73, 73, 77, 81, 86, 89, 90, 93, 110, 112, 126, 130, 131, 154, 158, 175, 184, 186, 213, 213, 225, 248, 267, 277, 280, 292, 318, 331, 346, 353, 359, 361, 391, 393, 412, 596, 615, 632, 656, 659, 673, 706, 720, 791], "L": [66, 71, 72, 77, 79, 83, 87, 89, 91, 91, 101, 107, 123, 130, 142, 162, 166, 177, 181, 204, 223, 233, 273, 276, 278, 281, 284, 298, 308, 331, 352, 363, 366, 390, 416, 424, 602, 608, 617, 659, 665, 702, 714, 717, 769]}, "dispersion_cm-1": {"(ζ, 0, 0)": {"ζ = 0": [0, 0, 0, 55, 62, 62, 77, 84, 84, 87, 87, 89, 89, 89, 92, 93, 102, 102, 208, 236, 236, 254, 260, 260, 264, 264, 266, 315, 315, 325, 346, 346, 389, 397, 397, 416, 615, 615, 620, 680, 680, 703, 703, 771, 800], "ζ = 1/4*": [-97, 51, 56, 78, 84, 85, 87, 90, 94, 95, 96, 101, 103, 104, 120, 135, 150, 158, 187, 207, 237, 248, 251, 259, 275, 276, 284, 307, 318, 338, 351, 352, 374, 386, 410, 412, 615, 617, 622, 656, 669, 682, 705, 759, 794], "ζ = 1/2": [-121, 73, 73, 77, 81, 86, 89, 90, 93, 110, 112, 126, 130, 131, 154, 158, 175, 184, 186, 213, 213, 225, 248, 267, 277, 280, 292, 318, 331, 346, 353, 359, 361, 391, 393, 412, 596, 615, 632, 656, 659, 673, 706, 720, 791]}, "(ζ, ζ, 0)": {"ζ = 0": [0, 0, 0, 55, 62, 62, 77, 84, 84, 87, 87, 89, 89, 89, 92, 93, 102, 102, 208, 236, 236, 254, 260, 260, 264, 264, 266, 315, 315, 325, 346, 346, 389, 397, 397, 416, 615, 615, 620, 680, 680, 703, 703, 771, 800], "ζ = 1/3*": [67, 69, 78, 78, 80, 81, 81, 85, 85, 96, 100, 100, 121, 121, 126, 173, 185, 185, 211, 215, 215, 223, 240, 240, 301, 302, 302, 333, 333, 338, 340, 346, 346, 398, 398, 413, 602, 602, 606, 657, 687, 687, 712, 712, 769], "ζ = 1/2": [-121, 73, 73, 77, 81, 86, 89, 90, 93, 110, 112, 126, 130, 131, 154, 158, 175, 184, 186, 213, 213, 225, 248, 267, 277, 280, 292, 318, 331, 346, 353, 359, 361, 391, 393, 412, 596, 615, 632, 656, 659, 673, 706, 720, 791]}, "(0, 0, ζ)": {"ζ = 0": [0, 0, 0, 55, 62, 62, 77, 84, 84, 87, 87, 89, 89, 89, 92, 93, 102, 102, 208, 236, 236, 254, 260, 260, 264, 264, 266, 315, 315, 325, 346, 346, 389, 397, 397, 416, 615, 615, 620, 680, 680, 703, 703, 771, 800], "ζ = 1/4*": [-104, -97, -97, 45, 45, 68, 83, 83, 92, 93, 93, 97, 105, 105, 105, 124, 124, 158, 189, 242, 242, 254, 261, 263, 263, 268, 268, 309, 309, 339, 342, 342, 382, 398, 398, 411, 618, 618, 626, 666, 666, 713, 713, 718, 824], "ζ = 1/2": [-128, -127, -127, 71, 71, 71, 71, 92, 99, 99, 102, 103, 116, 116, 120, 120, 127, 160, 204, 230, 253, 253, 260, 260, 267, 277, 277, 301, 301, 337, 337, 361, 373, 398, 398, 401, 623, 623, 651, 653, 653, 661, 719, 719, 833]}}, "density_of_states": {"bin_width_cm-1": 50, "percent_of_modes": [1, 19, 13, 7, 6, 11, 9, 7, 4, 0, 0, 0, 7, 6, 4, 2, 0], "percent_imaginary": 2.3}, "mean_frequency_cm-1": null, "zero_point_energy_meV_per_atom": null, "vibrational_entropy_J_per_K_mol_atoms": null, "isochoric_heat_capacity_J_per_K_mol_atoms": null}, "structure": {"cell": {"a": 5.712, "c": 7.02}, "sites": [["Sr", "1a", 0, 0, 0], ["Sr", "2d", "1/3", "2/3", 0.3404], ["Ta", "2d", "1/3", "2/3", 0.8318], ["Mo", "1b", 0, 0, 0.5], ["O", "3e", 0.5, 0, 0], ["O", "6i", 0.1702, 0.8298, 0.6741]], "relaxed_in": "r²SCAN+U (U = 2.7 eV on Mo)", "starting_structure": "a calculated one from the Alexandria database"}, "ground_state": {"method": "r²SCAN+U", "program": "our DFT code", "energy_above_hull_meV_per_atom": 84, "magnetic_order": "ferromagnetic"}, "notes_on_the_results": {"notes": ["The imaginary modes weren't calculated again with more k-points, although too few can make one where the bands are steep.", "There are imaginary modes at 2 of the 4 wavevectors that were calculated. The lowest calculated mode is 128i cm⁻¹ at A. It has 100% of its kinetic energy on O, and moves the atoms mostly perpendicular to c. O moves furthest. So the crystal, as calculated, would distort at 0 K, unless zero-point motion prevents it. Heat can make such a structure stable, which harmonic phonons can't show.", "The sums over the modes don't count as values, since they need every mode to be real. With every imaginary mode, which is 2.3% of all, taken as a real one of the same size, the sums over the zone give a mean frequency of 298 cm⁻¹, a zero-point energy of 55.5 meV per atom, and at 298 K an entropy of 25.7 and a heat capacity of 20.3 J/(K·mol of atoms). The lowest gap in the spectrum runs from 425 to 596 cm⁻¹.", "It's calculated as a metal, without LO–TO splitting, so if the real crystal has a gap, the top of each band of modes may be too low.", "The forces are those of its calculated ferromagnetic order at 0 K.", "The remaining notes are on the crystal's structure and ground state.", "The lowest calculated mixture of competing phases rests on the fitted energy of Mo, with which that metal's compounds are usually off by 0.1 eV for each of its atoms, and seldom by over 0.3. Alloys and other metal-rich compounds of Mo are left out in r²SCAN+U, and one of them might lower the mixture.", "The Mo ions lie on a symmetry axis and, by a rough count from the net moment, may have their d level partly filled, and no run started from a Jahn–Teller distortion that alternates from ion to ion. So r²SCAN+U could have missed a gap that needs such a distortion, or an order of the orbitals or charges.", "The ground state's Fermi level lies about 0.9 eV above a gap of about 1.1 eV, with 1 electron between them for every 15 atoms.", "The crystal comes out as a metal with its U, which suits insulators: a U favours moments, and an order of charges or orbitals that would open a gap can be missed."]}, "run_times": {"this_property": ["Our DFT code, r²SCAN+U single point, 57 runs (spin-polarised): from 14 s (15 atoms, 288 k-points) to 2.5 min (30 atoms, 144 k-points) on 16 vCPUs (AMD EPYC), summing to 86 min.", "phonopy, phonon spectrum and thermal properties from given force constants (15 atoms): 2 s on 4 vCPUs (AMD EPYC).", "phonopy, phonon density of states from given force constants (15 atoms): 2 s on 4 vCPUs (AMD EPYC).", "phonopy, phonon dispersion from given force constants (15 atoms): 2 s on 4 vCPUs (AMD EPYC).", "Together these used 23 vCPU-hours."]}}